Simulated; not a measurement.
{"formula": "Pb4(BO3)2(SO4)", "space_group": "P2_1/c", "property": "the gap, split-off energies, and Rashba and valley splittings of an insulator", "method": {"name": "a study of the band edges with spin–orbit coupling, starting from the crystal as relaxed in r²SCAN", "program": "dft", "settings": {"functional": "r2SCAN"}, "run_in": "r²SCAN with spin–orbit coupling", "as_run": ["The DFT code calculated the crystal again in r²SCAN with spin–orbit coupling, self-consistently and with no atom moved."], "in_general": "The DFT code finds the band edges self-consistently with spin–orbit coupling, on the ground state's structure. A Rashba or other linear coefficient is half the slope at which the spins' branches part, from where time reversal joins them. In r²SCAN, split-off energies lie typically 5% under the measurements in Carrier and Wei (arXiv:cond-mat/0403409). One giant Rashba splitting matches Sakano's photoemission (arXiv:1205.3005). The gaps are too narrow. The DFT code gives the levels and spins. Our own scripts take their differences and slopes, and take the crystal field out of a split-off energy by Hopfield's model."}, "notes": ["The DFT code calculated the crystal again in r²SCAN with spin–orbit coupling, self-consistently and with no atom moved.", "The crystal has an inversion, which with time reversal keeps every level twofold, so no band's spins are split."], "structure": {"cell": {"a": 6.983, "b": 15.913, "c": 9.572, "beta": 109.64}, "sites": [["Pb", "4e", 0.0023, 0.1816, 0.4241], ["Pb", "4e", 0.138, 0.062, 0.7944], ["Pb", "4e", 0.35, 0.0682, 0.2014], ["Pb", "4e", 0.4535, 0.6718, 0.9118], ["B", "4e", 0.2044, 0.2447, 0.2267], ["B", "4e", 0.267, 0.5025, 1.0003], ["S", "4e", 0.289, 0.6326, 0.5109], ["O", "4e", 0.0594, 0.2015, 0.7439], ["O", "4e", 0.0925, 0.5961, 0.5051], ["O", "4e", 0.1819, 0.5095, 0.8475], ["O", "4e", 0.2316, 0.0676, 0.5736], ["O", "4e", 0.257, 0.2445, 0.1014], ["O", "4e", 0.2835, 0.1828, 0.3337], ["O", "4e", 0.2983, 0.7236, 0.5514], ["O", "4e", 0.3173, 0.624, 0.3649], ["O", "4e", 0.3904, 0.5667, 0.0764], ["O", "4e", 0.4569, 0.5898, 0.6287]], "relaxed_in": "r²SCAN", "starting_structure": "a measured one from the Crystallography Open Database"}, "values": {"band_gap_with_spin–orbit_coupling_in_r²SCAN_in_eV": 3.23, "split-off_energy_of_the_valence_edge_in_r²SCAN_in_eV": null, "spin_splitting_at_the_valence_edge_in_r²SCAN_in_meV": 0, "linear_coefficient_of_the_valence_edge's_spin_splitting_in_r²SCAN_in_eV_Å": 0, "share_of_Rashba's_pattern_in_the_valence_edge's_spins_in_r²SCAN_in_%": 0, "share_of_the_valence_edge's_spins_on_one_axis_in_r²SCAN_in_%": null, "overall_share_of_the_valence_edge's_spins_on_one_axis_in_r²SCAN_in_%": null, "split-off_energy_of_the_conduction_edge_in_r²SCAN_in_eV": null, "spin_splitting_at_the_conduction_edge_in_r²SCAN_in_meV": 0, "linear_coefficient_of_the_conduction_edge's_spin_splitting_in_r²SCAN_in_eV_Å": 0, "share_of_Rashba's_pattern_in_the_conduction_edge's_spins_in_r²SCAN_in_%": 0, "share_of_the_conduction_edge's_spins_on_one_axis_in_r²SCAN_in_%": null, "overall_share_of_the_conduction_edge's_spins_on_one_axis_in_r²SCAN_in_%": null, "valley_splitting_of_the_valence_edge_in_r²SCAN_in_meV": 0}, "notes_on_the_results": {"notes": ["Band gap with the coupling: 3.23 eV, indirect, from the zone-boundary point k = (0, 0.5, 0.5) to Γ, against 3.49 eV without it. Here k is in the reciprocal axes of the conventional cell.", "Without the coupling, neither edge is a threefold level that lies clear of the other bands, so no split-off energy is given."]}, "run_times": {"this_calculation": ["r²SCAN+SOC single point with band energies (68 atoms, 12 k-points, with a search for the band edges over many further k-points): 4.4 min on 16 vCPUs (Intel Xeon)."]}}